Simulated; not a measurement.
{"material": "amorphous Hf₀.₉Be₀.₁O₁.₉ on monolayer MoSe₂", "family": "amorphous insulators on monolayer channels", "design": {"channel": "MoSe2", "host": "Hf", "guest": "Be", "share": 0.1, "nitrogen": 0}, "what": "one cell of amorphous Hf₀.₉Be₀.₁O₁.₉", "formula": "Be4Hf32O68", "method": "Quenched from the melt with the learned potential PET-MAD, which also gave the vibrations, and relaxed with its cell in r²SCAN (our DFT code). The gap with vibrations is from one snapshot, so its difference from the gap at rest is noisy. A gap is at Γ. It passes over one filled level for every 20 anions, and up to as many empty ones that are spread over fewer than ten atoms. The optical permittivity is from r²SCAN in VASP.", "check_against_measurements": {"summary": "This method failed its check, against 20 barriers for holes by photoemission on MoS₂ and WS₂ of one or more layers. A change of insulator was 1.31 eV off (root mean square), where 0.5 was allowed and predicting no change gives 1.28. The values were 1.0 eV off, and the worst, one each of TiO₂ and ZnO, 2.5 eV. Three changes of channel on silica were 0.95 eV off, against 0.57. Six conduction edges by internal photoemission were from 0.4 eV too low to 1.4 eV too high. These figures are from before hydrogen was tethered to the anions in the melt. The channel's gap, which the barrier for electrons subtracts, is unchecked, as are the density, the permittivity and the bonds.", "properties": {}}, "caveats": ["By our own rule, a cell is partly crystallised if its cations' strongest Bragg peak is over half a perfect crystal's. Glassy ones have 0.15 to 0.4 of it, and some lie between.", "The hybrid's gaps of these glasses can miss those of real films by about 2 eV either way. Silica's is 9.9 eV against a measured 8.9 (Afanas'ev and Stesmans, 2000)."], "quench_ps": 14.1, "partly_crystallised": false, "density_g_cm3": 8.678, "optical_permittivity_zz": 4.08, "gap_ev": {"r2scan": 4.619, "hse06": 5.742, "dielectric_dependent_pbe0": 6.454, "dielectric_dependent_pbe0_with_vibrations": 6.308}, "cations": {"Be": {"anions_around": 3.5, "median_bond_angstrom": 1.586}, "Hf": {"anions_around": 6.375, "median_bond_angstrom": 2.102}}, "largest_force_left_ev_angstrom": 0.028, "structure_from_learned_potential": {"lattice_angstrom": [[10.956, 0.0, 0.0], [0.0, 10.956, 0.0], [0.0, 0.0, 10.956]], "sites_fractional": [["O", 0.8654, 0.022, 0.2033], ["O", 0.8084, 0.944, 0.4314], ["Hf", 0.4369, 0.8542, 0.8809], ["O", 0.3058, 0.3466, 0.8329], ["Be", 0.9369, 0.1196, 0.9141], ["Hf", 0.146, 0.2365, 0.074], ["O", 0.3171, 0.9955, 0.7767], ["O", 0.5206, 0.4782, 0.7297], ["Hf", 0.8664, 0.8387, 0.772], ["O", 0.6317, 0.7733, 0.2596], ["O", 0.9124, 0.3912, 0.4824], ["O", 0.1208, 0.1213, 0.6579], ["Hf", 0.8065, 0.1821, 0.1332], ["O", 0.8791, 0.2434, 0.2929], ["O", 0.4043, 0.1228, 0.4556], ["Hf", 0.6707, 0.1237, 0.8457], ["Hf", 0.9819, 0.061, 0.3276], ["O", 0.5568, 0.9812, 0.8064], ["Hf", 0.4858, 0.8947, 0.2003], ["O", 0.9636, 0.184, 0.0382], ["Hf", 0.9008, 0.3805, 0.9091], ["O", 0.198, 0.3505, 0.2054], ["Be", 0.1792, 0.0801, 0.5356], ["Hf", 0.1216, 0.9662, 0.767], ["O", 0.3043, 0.9186, 0.2272], ["Hf", 0.8612, 0.4945, 0.6409], ["O", 0.8039, 0.3773, 0.0619], ["O", 0.4374, 0.8031, 0.3677], ["O", 0.4308, 0.1858, 0.6876], ["O", 0.6715, 0.5001, 0.3064], ["O", 0.6983, 0.6006, 0.0397], ["Hf", 0.2589, 0.8394, 0.3939], ["O", 0.6613, 0.6901, 0.4959], ["Hf", 0.2502, 0.532, 0.1996], ["O", 0.2097, 0.6945, 0.2857], ["O", 0.6747, 0.0957, 0.0337], ["Hf", 0.7528, 0.3492, 0.3854], ["Hf", 0.4213, 0.0158, 0.6127], ["O", 0.5204, 0.2082, 0.9104], ["O", 0.0787, 0.8989, 0.346], ["O", 0.5011, 0.4168, 0.0214], ["Hf", 0.1249, 0.6801, 0.9591], ["Hf", 0.1435, 0.4316, 0.7754], ["O", 0.4142, 0.3737, 0.5033], ["Hf", 0.0389, 0.7242, 0.5833], ["O", 0.2524, 0.961, 0.5382], ["O", 0.24, 0.4721, 0.383], ["Hf", 0.5023, 0.1799, 0.1045], ["O", 0.4414, 0.6092, 0.5251], ["O", 0.18, 0.0848, 0.9339], ["O", 0.2662, 0.821, 0.9469], ["O", 0.0673, 0.5469, 0.6236], ["Hf", 0.5457, 0.3333, 0.6219], ["Hf", 0.529, 0.637, 0.3654], ["O", 0.5448, 0.0537, 0.2503], ["O", 0.6497, 0.2769, 0.1955], ["O", 0.4808, 0.6722, 0.8575], ["O", 0.9506, 0.7011, 0.4199], ["O", 0.1453, 0.1722, 0.4284], ["Hf", 0.0317, 0.2683, 0.5601], ["O", 0.0743, 0.5951, 0.1293], ["O", 0.9687, 0.9982, 0.8558], ["O", 0.088, 0.3347, 0.9281], ["Hf", 0.4088, 0.5012, 0.8862], ["Hf", 0.2997, 0.2869, 0.3853], ["O", 0.0017, 0.8988, 0.6317], ["O", 0.9737, 0.3497, 0.7162], ["O", 0.8357, 0.2064, 0.8638], ["O", 0.1929, 0.3573, 0.597], ["O", 0.4298, 0.2493, 0.2684], ["Hf", 0.5454, 0.6727, 0.6744], ["O", 0.852, 0.7488, 0.2133], ["Hf", 0.7421, 0.0795, 0.547], ["Be", 0.5095, 0.1524, 0.3597], ["O", 0.4079, 0.0021, 0.0352], ["Hf", 0.3476, 0.1695, 0.86], ["O", 0.4387, 0.8192, 0.6833], ["Hf", 0.2725, 0.5311, 0.553], ["O", 0.0804, 0.8286, 0.0818], ["O", 0.4329, 0.5627, 0.2288], ["O", 0.8357, 0.8083, 0.9433], ["Hf", 0.6424, 0.4549, 0.1231], ["O", 0.6983, 0.4282, 0.553], ["O", 0.6418, 0.207, 0.4384], ["Hf", 0.0332, 0.7392, 0.2376], ["O", 0.3286, 0.2217, 0.0447], ["O", 0.5546, 0.8279, 0.038], ["O", 0.9146, 0.1351, 0.5019], ["O", 0.5931, 0.9688, 0.5673], ["O", 0.027, 0.5444, 0.8771], ["O", 0.8744, 0.6793, 0.6615], ["O", 0.7687, 0.9944, 0.7183], ["Be", 0.638, 0.9161, 0.7016], ["O", 0.7874, 0.4663, 0.7994], ["O", 0.2138, 0.7107, 0.5237], ["Hf", 0.7268, 0.7658, 0.075], ["O", 0.6731, 0.2062, 0.6767], ["O", 0.273, 0.5668, 0.0047], ["O", 0.6809, 0.7835, 0.7322], ["Hf", 0.2139, 0.9607, 0.0736], ["O", 0.1218, 0.0872, 0.1861], ["O", 0.0721, 0.7786, 0.8014], ["Hf", 0.7803, 0.7763, 0.388], ["O", 0.2766, 0.5588, 0.7449]]}, "structure_after_r2scan": {"lattice_angstrom": [[10.994, 0.028, -0.014], [0.028, 10.922, -0.086], [-0.014, -0.086, 10.894]], "sites_fractional": [["O", 0.8645, 0.0204, 0.1977], ["O", 0.8102, 0.9437, 0.4279], ["Hf", 0.4388, 0.8548, 0.8811], ["O", 0.3052, 0.3467, 0.8335], ["Be", 0.9376, 0.1232, 0.9137], ["Hf", 0.1451, 0.2351, 0.0731], ["O", 0.318, 0.9954, 0.7762], ["O", 0.5188, 0.4759, 0.728], ["Hf", 0.8665, 0.8399, 0.7722], ["O", 0.6325, 0.7748, 0.2602], ["O", 0.9114, 0.3919, 0.4798], ["O", 0.1191, 0.123, 0.6597], ["Hf", 0.8061, 0.1825, 0.1302], ["O", 0.8765, 0.2398, 0.2933], ["O", 0.4024, 0.1194, 0.4548], ["Hf", 0.6697, 0.1248, 0.8462], ["Hf", 0.9781, 0.0581, 0.3258], ["O", 0.5558, 0.9824, 0.8045], ["Hf", 0.4864, 0.8949, 0.2017], ["O", 0.965, 0.1832, 0.0407], ["Hf", 0.8996, 0.3872, 0.9094], ["O", 0.1984, 0.3479, 0.208], ["Be", 0.1768, 0.0803, 0.5369], ["Hf", 0.1221, 0.968, 0.7661], ["O", 0.3047, 0.9165, 0.2272], ["Hf", 0.8613, 0.4966, 0.6392], ["O", 0.8029, 0.3792, 0.0632], ["O", 0.4368, 0.805, 0.3697], ["O", 0.4335, 0.1843, 0.687], ["O", 0.674, 0.5044, 0.3076], ["O", 0.6993, 0.6017, 0.0398], ["Hf", 0.2572, 0.8391, 0.393], ["O", 0.6625, 0.6911, 0.4971], ["Hf", 0.2516, 0.5302, 0.1996], ["O", 0.2108, 0.6923, 0.2857], ["O", 0.6726, 0.0948, 0.0338], ["Hf", 0.75, 0.3498, 0.384], ["Hf", 0.4218, 0.013, 0.6117], ["O", 0.5195, 0.2084, 0.9118], ["O", 0.0783, 0.8971, 0.3436], ["O", 0.5017, 0.419, 0.0199], ["Hf", 0.1288, 0.6807, 0.9568], ["Hf", 0.143, 0.4289, 0.775], ["O", 0.4111, 0.3725, 0.5045], ["Hf", 0.0413, 0.7232, 0.5839], ["O", 0.2497, 0.9605, 0.5404], ["O", 0.2404, 0.4722, 0.3838], ["Hf", 0.5009, 0.1797, 0.1059], ["O", 0.443, 0.6079, 0.5253], ["O", 0.1807, 0.084, 0.9348], ["O", 0.2686, 0.8206, 0.9455], ["O", 0.0662, 0.5458, 0.6241], ["Hf", 0.5457, 0.3306, 0.6182], ["Hf", 0.5296, 0.6396, 0.3666], ["O", 0.5451, 0.0538, 0.2523], ["O", 0.6495, 0.28, 0.1974], ["O", 0.4815, 0.6723, 0.8573], ["O", 0.9523, 0.6993, 0.4183], ["O", 0.1429, 0.1696, 0.4286], ["Hf", 0.0291, 0.2691, 0.5582], ["O", 0.0764, 0.5901, 0.128], ["O", 0.9691, 0.0004, 0.8551], ["O", 0.086, 0.3338, 0.9281], ["Hf", 0.4097, 0.5022, 0.8855], ["Hf", 0.2956, 0.2856, 0.3847], ["O", 0.0005, 0.8985, 0.6311], ["O", 0.9711, 0.3503, 0.7158], ["O", 0.8335, 0.2089, 0.869], ["O", 0.1917, 0.3559, 0.5956], ["O", 0.4292, 0.2495, 0.2707], ["Hf", 0.5487, 0.6713, 0.6741], ["O", 0.853, 0.7483, 0.2121], ["Hf", 0.7413, 0.0795, 0.5475], ["Be", 0.5068, 0.1531, 0.3611], ["O", 0.4078, 0.0024, 0.0373], ["Hf", 0.3482, 0.1704, 0.8592], ["O", 0.4411, 0.8174, 0.6822], ["Hf", 0.2745, 0.5312, 0.5542], ["O", 0.0834, 0.8251, 0.0821], ["O", 0.4352, 0.561, 0.2292], ["O", 0.8405, 0.8062, 0.944], ["Hf", 0.6413, 0.4577, 0.124], ["O", 0.6975, 0.4293, 0.5526], ["O", 0.6369, 0.2093, 0.4414], ["Hf", 0.033, 0.734, 0.2364], ["O", 0.3284, 0.2229, 0.0449], ["O", 0.5571, 0.8298, 0.0374], ["O", 0.9116, 0.1359, 0.503], ["O", 0.5944, 0.9681, 0.5665], ["O", 0.0269, 0.5448, 0.8782], ["O", 0.8748, 0.6815, 0.6589], ["O", 0.768, 0.9954, 0.7185], ["Be", 0.6392, 0.9169, 0.7011], ["O", 0.7876, 0.4726, 0.7991], ["O", 0.2153, 0.7098, 0.5235], ["Hf", 0.7285, 0.7673, 0.0741], ["O", 0.6748, 0.2079, 0.6784], ["O", 0.2765, 0.5689, 0.0063], ["O", 0.6816, 0.7851, 0.7347], ["Hf", 0.214, 0.9591, 0.0746], ["O", 0.1214, 0.0863, 0.186], ["O", 0.0755, 0.7786, 0.7984], ["Hf", 0.782, 0.7742, 0.3875], ["O", 0.2724, 0.5587, 0.7487]]}, "run_times": ["r²SCAN and HSE06 on the channel in our DFT code, 2 runs (3 to 12 atoms): 10 to 58 s each on 16 vCPUs (AMD EPYC).", "melt, quench and vibrations of the glass with PET-MAD, 6 runs (104 atoms): 2,281 to 2,843 s each on 4 vCPUs (AMD EPYC).", "r²SCAN relaxation of the glass in our DFT code, 6 runs (104 atoms): 133 to 531 s each on 16 vCPUs (AMD EPYC).", "levels of the glass in our DFT code, once with HSE06 and twice with dielectric-dependent PBE0, 6 runs (104 atoms): 481 to 760 s each on 16 vCPUs (AMD EPYC).", "melt and quench of the film with PET-MAD, 16 runs (131 atoms): 1,726 to 3,492 s each on 4 vCPUs (AMD EPYC).", "relaxation of the sheet on the film with PET-MAD and D3, 16 runs (167 atoms): 483 to 1,497 s each on 4 vCPUs (AMD EPYC).", "r²SCAN+rVV10 relaxation of the stack in our DFT code, 16 runs (167 atoms): 100 to 223 s each on 16 vCPUs (AMD EPYC, Intel Xeon)."]}